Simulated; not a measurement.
{"formula": "Zn4SeS3", "space_group": "P-43m", "property": "point defect", "of": {"defect": "Li on Zn's site"}, "method": {"name": "DD-RSH-CAM supercell at one k-point, with the atoms relaxed from where r²SCAN left them after a search in PBEsol, and corrected for its size, with r²SCAN's changes of energy in a larger supercell of 96 atoms", "program": "VASP 6.6.1, with our DFT code for the band gap and the permittivities, and pydefect 0.10.1 for the correction", "known_error": "Four deep acceptors' levels were 0.4 to 1.2 eV deeper than measured; those tests had no larger supercell and no relaxation in the hybrid."}, "notes": ["Charges from +1 to −1 were calculated, in a supercell of 48 atoms whose images lie 9.5 Å apart. There, at one mean-value k-point, away from Γ, VASP relaxed ten defect structures with PBEsol, and then, with r²SCAN, the best at each charge that the defect held. A relaxation stops, often at its first step in the second functional, once it is predicted to gain under 4 meV more in the first or 8 meV in the second, and that gain is counted. One that runs out of steps may have up to 50 meV left. The size correction (after Kumagai and Oba) uses a static permittivity of 8.8.", "This Li has no valence electron left to give once the defect's charge is −1, so at +1 the further holes are on the host's atoms, some of which may have formed a new bond. Only the nearest neighbours are listed, so longer bonds may be left out.", "The remaining notes are on the crystal's structure and ground state.", "The gap in r²SCAN is typically 20 to 30% too narrow, by our tests."], "caution": "Some of these results are doubtful; see the notes after them.", "structure": {"cell": {"a": 5.459}, "sites": [["Zn", "4e", 0.2563, 0.2563, 0.2563], ["Se", "1a", 0, 0, 0], ["S", "3c", 0, 0.5, 0.5]], "relaxed_in": "r²SCAN", "starting_structure": "an ordered model of a disordered alloy, made by putting other elements into a structure from the Materials Project or the Crystallography Open Database and relaxing it with the learned potential PET-OMat"}, "values": {"host_band_gap_eV": 3.71, "stable_charges": [1, -1], "further_charges_may_be_stable": true, "transition_levels": [{"charges": "+1/-1", "above_valence_band_eV": 0.55, "below_conduction_band_eV": 3.16}]}, "ground_state": {"method": "r²SCAN", "program": "our DFT code", "energy_above_hull_meV_per_atom": 8, "magnetic_order": "none"}, "notes_on_the_results": {"notes": ["VASP then relaxed the perfect cell and four of the defect's structures in DD-RSH-CAM, on the same lattice. The perfect cell's atoms moved by up to 0.02 Å, which gained 0.01 eV, and the defect's structures were given the same moves beforehand. The valence-band top is the perfect cell's highest level, moved by r²SCAN's step from its k-point to the true top. The gap of 3.71 eV is DD-RSH-CAM's by our DFT code on r²SCAN's structure, plus the 0.02 eV by which relaxing widened it at the cell's k-point. DD-RSH-CAM's share of exact exchange falls from 100% at short range to 18% at long range, which is the inverse of the crystal's electronic permittivity, and is half way between at 0.4 Å.", "With r²SCAN, VASP also relaxed the states that are stable or nearly so in a larger supercell, of 96 atoms whose images lie 13.4 Å apart, and corrected them likewise. That changed their energies by −0.07 eV at +1, −0.04 eV at 0 and −0.01 eV at −1. DD-RSH-CAM wasn't run in that cell, and its energies at those charges are given the same changes.", "As the Fermi level rises through the gap, the defect's charge goes from +1 to −1. (+1/−1) lies 0.55 eV above the valence-band top and 3.16 eV below the conduction-band bottom. It takes more than one electron at once (negative U), and there the charge 0 lies 0.11 eV higher.", "Counting from the valence-band top, the study from r²SCAN's energies, in HSE06's gap of 3.0 eV, has (0/−1) at 0.36 eV. That puts (0/−1) 2.67 eV below HSE06's conduction-band bottom. That study's energy at a charge of 0 isn't plain r²SCAN's, whose self-interaction tends to spread a carrier. The trapped hole's energy is taken from its orbital, as calculated in the same structure without that carrier.", "At a charge of −1, it has 3 S at 2.34 Å and 1 Se at 2.42 Å, where Zn had 3 S at 2.35 Å and 1 Se at 2.42 Å. At a charge of +1, it has 3 S at 2.23 to 2.36 Å and 1 Se at 2.47 Å, where Zn had 3 S at 2.35 Å and 1 Se at 2.42 Å, and lies 0.5 Å off the site, and one S atom has moved 0.8 Å off its site.", "The defect's own relaxation in DD-RSH-CAM gained 0.06 eV at +1, 0.03 eV at 0 and 0.03 eV at −1. With self-interaction taken out, the study in r²SCAN traps a hole 0.36 eV from the valence-band top, at a charge of 0. Methods can differ by half an eV or more on such a carrier, even on one structure.", "The following capture's numbers are only for information, and aren't settled, since one of its two states isn't counted as stable. At a charge of 0 the defect can capture an electron from the conduction-band bottom, which frees 3.27 eV. The atoms then move, by 3.2 amu^½ Å in mass-weighted distance, and give 0.52 eV to phonons, so the emission peaks at 2.75 eV. Of that relaxation, 0.09 eV is the correction for the cell's size, mostly for the ions' polarisation beyond it. The motion and its forces are only those within the cell. By the forces that set off that motion, the phonons' mean energy is 31 meV, and so the Huang–Rhys factor is 17. That makes the band 0.30 eV wide at half its height in the cold, and 0.41 eV at 300 K. The two states' parabolas cross 3.6 eV up, which is the classical barrier to capture without light. Any error in DD-RSH-CAM's gap passes into these energies. This capture is at the level (0/−1), 0.44 eV above the valence-band top and 3.27 eV below the conduction-band bottom. That isn't among the levels above, since the state at a charge of 0 misses being stable by 0.11 eV where it comes nearest. In that state, with one unpaired electron and 66% of the atoms' spin on one Se, it has 3 S at 2.29 Å and 1 Se at 2.77 Å, where Zn had 3 S at 2.35 Å and 1 Se at 2.42 Å.", "No starting structure put a second hole into the first one's distortion, so a state with two may lie lower than any here, which would deepen its level or add one."]}, "run_times": {"this_property": ["Our DFT code, r²SCAN DFPT permittivity and Born charges with their ground state (8 atoms, 5×5×5 k-mesh, 5×5×5 k-mesh for the density and further k-points of its own for the field's response): 14 s on 4 vCPUs (AMD EPYC).", "Our DFT code, RPA@r²SCAN dielectric matrix at one q-point with its ground state (8 atoms, 4 k-points, 679 empty bands, 150 eV screening cutoff): 8 s on 16 vCPUs (AMD EPYC).", "Our DFT code, DD-RSH-CAM single point (8 atoms, 54 k-points): 15 s on 16 vCPUs (AMD EPYC).", "Our DFT code, DD-RSH-CAM's screened stand-in single point with band energies (8 atoms, 54 k-points, bands at 1 k-point): 21 s on 16 vCPUs (AMD EPYC).", "Our DFT code, r²SCAN single point (8 atoms, 54 k-points): 4 s on 4 vCPUs (AMD EPYC).", "Our DFT code, HSE06 single point with band energies (8 atoms, 54 k-points, bands at 1 k-point): 17 s on 16 vCPUs (AMD EPYC).", "Our DFT code, r²SCAN single point with band energies (8 atoms, 108 k-points, bands at 4 k-points): 7 s on 4 vCPUs (AMD EPYC).", "Our DFT code, r²SCAN DFPT Γ-point phonons, permittivity and Born charges with their ground state (8 atoms, 5×5×5 k-mesh, 5×5×5 k-mesh for the density and further k-points of its own for the field's response): 19 s on 16 vCPUs (AMD EPYC).", "pydefect, finite-size charge corrections, 22 runs: 2 to 3 s each on 4 vCPUs, summing to 49 s.", "Its runs, timed or not, include those on the perfect crystal, and the semilocal search for the defect's structures."]}}